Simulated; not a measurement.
{"material": "amorphous SiO₂/largely crystalline HfO₂ with an oxide layer of 75% Mg and 25% V", "family": "dipole layers between amorphous silica and largely crystalline hafnia", "design": {"dopant": "V", "codopant": "Mg", "share": 75}, "added_cations_1e14_per_cm2": {"Mg": 5.44, "V": 1.81}, "method": "Learned potentials made this structure. NEP89 quenched the two films, and PET-MAD relaxed them, and then, with every mass set to 25 u, melted the middle of the stack at 5000 K, held it at 3200 K for 4.5 ps, cooled it to 1400 K in 9 ps and then to 100 K, and relaxed it. r²SCAN at 500 eV (PAW, Γ point, dipole correction) then relaxed it for up to 12 steps, towards 0.12 eV/Å. Atoms tagged 0 stayed where the potentials put them, and those tagged 2 moved as one body. The undoped stacks' and crystalline oxides' values were calculated beforehand in the DFT code, with the same PAW files. A threshold shift is the vacuum step of a blank, which is the same stack with a layer of HfO₂, less this stack's.", "check_against_measurements": "This method missed its check: for six elements, differences between mean shifts were 0.32 V off, where 0.25 was allowed and predicting no change gives 0.44. That supports a large change's direction, and not its size. The other quantities are unchecked. No measured shift was compared for V.", "limits": "There is no silicon channel, gate metal or fixed charge, and the layer was put at the interface by hand. The potentials have no explicit long-range electrostatics. PET-MAD's energies favour large dipoles more than r²SCAN's do, so it probably exaggerates differences between layers. The slab's free faces can set its gap. The melt's height is fixed by an assumed volume for each oxide, which the added thickness mostly repeats.", "note": "This is one small glass. Its step scatters from glass to glass by 0.6 to 1.2 V, depending on the layer, so only the mean of many is a prediction. A state's shares are as the DFT code divides it among the atoms, and another division would give other shares.", "zero_of_the_shifts": "The blank only adds HfO₂ to HfO₂, which should shift nothing, yet its vacuum step lies 0.26 ± 0.05 V from that of the stack with no layer, for an unknown cause. So the zero of these shifts is unsure by about that much, and those from the blank were mostly more negative than the measured ones.", "threshold_shift_of_all_cells_V": {"mean": -0.298, "standard_error": 0.081, "cells": 127, "mean_from_the_stack_with_no_layer": -0.029}, "r2SCAN": {"vacuum_step_hafnia_less_silica_eV": -1.423, "slab_gap_eV": 2.573, "highest_filled_state_shares": {"Si": 0.0, "O": 0.94, "Hf": 0.06, "V": 0.0, "Mg": 0.0}, "lowest_empty_state_shares": {"Si": 0.0, "O": 0.26, "Hf": 0.04, "V": 0.69, "Mg": 0.0}, "threshold_shift_V": 0.05, "largest_force_left_eV_per_angstrom": 0.059, "dopants": {"Mg": {"effective_coordination_number": 4.24, "oxygen_bond_angstrom": 2.05, "share_of_its_oxygens_on_Si": 0.43, "share_of_its_oxygens_on_Hf": 0.52}, "V": {"effective_coordination_number": 4.06, "oxygen_bond_angstrom": 1.738, "share_of_its_oxygens_on_Si": 0.11, "share_of_its_oxygens_on_Hf": 0.67}}, "Si_O_Si_bridges": 42, "oxygens_on_one_Si": 12, "O_O_bonds": 0}, "structure_from_the_learned_potentials": {"cell_angstrom": [10.5, 10.5, 28.0], "elements": "Si Si Si O Si O Si O O O O Si Si Si Si O O Si O Si Si O O Si O Si O O Si O O Si O Si O Si Si O Si Si Si O O O O O O O O Si O O O O Si O O O O O O O O O O O O O O O O O O Hf Hf O O O O O O O O O Hf O O O O O O O O Hf O O O Hf O Hf O O Hf O Hf Hf Hf O O O Hf O O Hf Hf O O Hf O O Hf Hf O O O Hf Hf O O Hf Hf O Hf O O O O Hf Hf O O Hf O O O O O O V Mg V O O O O Mg O O O Mg Mg Mg Mg", "tags": "1011110001110111010111011010011010000100011100000101010010010000010101112111121121112221222121112212112211222222221122221121211112112121121212211111111111111111111", "positions_angstrom": [[2.857, 6.926, 11.404], [4.583, 10.281, 6.098], [7.243, 7.089, 10.853], [1.773, 0.158, 11.8], [0.824, 9.33, 11.366], [8.398, 3.823, 10.074], [7.96, 3.932, 8.483], [3.571, 0.845, 5.34], [2.392, 4.998, 7.602], [1.743, 3.304, 13.104], [6.143, 6.873, 9.675], [7.613, 5.161, 13.286], [2.43, 1.911, 5.857], [3.298, 0.434, 11.185], [4.267, 3.057, 10.46], [2.874, 0.556, 9.646], [4.439, 0.126, 7.7], [1.766, 4.092, 11.677], [9.932, 1.533, 7.356], [9.382, 3.608, 11.349], [8.956, 0.68, 11.368], [4.305, 7.126, 12.122], [4.771, 2.489, 8.878], [4.159, 6.965, 15.571], [5.099, 4.199, 11.105], [3.667, 1.329, 8.502], [3.005, 6.663, 9.803], [2.744, 3.464, 5.428], [8.448, 7.494, 6.654], [8.364, 6.378, 14.071], [4.16, 9.639, 11.491], [3.612, 7.319, 6.385], [2.42, 5.524, 12.147], [7.721, 10.218, 5.916], [0.664, 5.128, 5.736], [2.115, 6.365, 8.433], [6.062, 6.389, 8.123], [9.878, 2.056, 11.654], [2.249, 4.91, 5.977], [8.604, 1.15, 8.21], [9.87, 1.815, 5.752], [2.644, 3.474, 10.45], [0.334, 8.825, 9.898], [8.81, 7.05, 10.361], [9.361, 3.34, 5.415], [0.924, 1.578, 5.287], [7.606, 2.42, 8.025], [9.434, 7.773, 7.932], [8.337, 8.736, 5.614], [10.037, 7.495, 9.365], [4.711, 6.505, 7.263], [4.16, 1.752, 11.506], [7.852, 10.403, 7.529], [9.941, 9.968, 11.964], [9.651, 4.77, 6.158], [9.295, 4.494, 7.731], [0.627, 6.334, 9.09], [6.132, 10.405, 5.571], [3.072, 6.178, 5.328], [8.685, 4.105, 12.722], [4.128, 8.732, 5.798], [7.008, 7.414, 7.348], [8.808, 6.131, 5.824], [6.715, 4.896, 8.113], [2.352, 7.602, 7.394], [1.736, 8.055, 11.854], [8.712, 0.802, 5.173], [4.203, 8.322, 14.636], [2.51, 1.845, 7.484], [8.875, 0.701, 9.741], [6.954, 5.921, 11.979], [0.275, 4.383, 11.119], [8.631, 1.679, 22.754], [9.116, 6.944, 18.605], [5.887, 1.501, 17.361], [9.789, 5.022, 19.201], [9.622, 1.579, 14.496], [8.601, 3.43, 20.799], [5.431, 10.487, 13.87], [4.475, 1.608, 19.028], [0.947, 8.665, 22.827], [4.68, 8.52, 19.184], [4.437, 5.562, 19.023], [0.428, 2.773, 16.355], [4.756, 5.168, 21.284], [8.635, 8.672, 22.763], [8.598, 10.419, 20.807], [2.528, 0.008, 16.886], [5.876, 3.421, 20.987], [3.386, 1.672, 22.766], [8.604, 6.93, 20.798], [9.995, 1.607, 19.227], [0.631, 6.924, 20.998], [2.23, 1.965, 16.275], [9.458, 0.358, 16.881], [8.842, 3.182, 17.377], [3.387, 8.663, 22.754], [7.345, 6.921, 22.38], [7.339, 1.619, 15.806], [10.011, 5.176, 21.285], [0.617, 6.815, 17.923], [2.074, 2.246, 18.318], [7.34, 3.425, 22.38], [3.352, 6.901, 20.806], [5.981, 7.146, 18.374], [8.715, 10.366, 18.732], [10.011, 8.671, 21.297], [3.346, 10.424, 20.809], [3.347, 3.412, 20.8], [3.385, 5.159, 22.76], [10.012, 1.673, 21.292], [0.945, 1.674, 22.822], [0.942, 5.174, 22.818], [7.343, 10.423, 22.388], [3.464, 10.122, 18.643], [3.112, 3.831, 16.4], [0.624, 3.423, 21.001], [2.096, 10.419, 22.397], [6.196, 8.669, 22.811], [0.625, 10.421, 21.014], [3.625, 3.631, 18.523], [4.0, 10.408, 15.277], [6.19, 5.172, 22.809], [7.625, 9.075, 14.57], [8.632, 5.18, 22.751], [0.246, 3.327, 18.402], [2.507, 6.784, 18.822], [4.47, 1.829, 15.77], [2.131, 8.719, 18.961], [2.095, 6.915, 22.39], [0.843, 7.408, 16.058], [9.866, 8.736, 19.247], [4.755, 1.673, 21.29], [7.376, 5.773, 18.572], [6.193, 1.678, 22.813], [5.013, 10.148, 17.093], [1.932, 4.775, 18.791], [4.763, 8.667, 21.287], [5.355, 8.828, 12.757], [5.871, 10.422, 21.003], [9.162, 7.443, 16.499], [2.095, 3.419, 22.388], [5.877, 6.918, 20.989], [2.303, 0.852, 14.527], [2.907, 7.174, 16.652], [6.933, 8.444, 11.655], [4.006, 5.628, 14.635], [7.63, 0.747, 12.19], [8.766, 7.9, 14.845], [0.83, 1.487, 13.28], [9.128, 1.842, 16.103], [10.319, 8.459, 14.492], [5.488, 6.834, 16.477], [7.5, 8.474, 18.417], [5.626, 3.521, 17.581], [2.226, 4.674, 14.581], [7.262, 1.206, 18.716], [0.878, 5.861, 15.091], [6.35, 4.546, 14.059], [5.101, 4.01, 15.645], [4.977, 5.296, 12.662], [7.34, 0.59, 14.064], [7.624, 3.808, 18.827]]}, "structure_after_r2SCAN": {"cell_angstrom": [10.5, 10.5, 28.0], "elements": "Si Si Si O Si O Si O O O O Si Si Si Si O O Si O Si Si O O Si O Si O O Si O O Si O Si O Si Si O Si Si Si O O O O O O O O Si O O O O Si O O O O O O O O O O O O O O O O O O Hf Hf O O O O O O O O O Hf O O O O O O O O Hf O O O Hf O Hf O O Hf O Hf Hf Hf O O O Hf O O Hf Hf O O Hf O O Hf Hf O O O Hf Hf O O Hf Hf O Hf O O O O Hf Hf O O Hf O O O O O O V Mg V O O O O Mg O O O Mg Mg Mg Mg", "tags": "1011110001110111010111011010011010000100011100000101010010010000010101112111121121112221222121112212112211222222221122221121211112112121121212211111111111111111111", "positions_angstrom": [[2.899, 6.925, 11.372], [4.583, 10.281, 6.098], [7.295, 7.083, 10.81], [1.808, 0.127, 11.771], [0.851, 9.311, 11.351], [8.415, 3.824, 10.062], [7.96, 3.932, 8.483], [3.571, 0.845, 5.34], [2.392, 4.998, 7.602], [1.807, 3.297, 13.025], [6.159, 6.871, 9.671], [7.719, 5.175, 13.231], [2.43, 1.911, 5.857], [3.317, 0.429, 11.146], [4.295, 3.057, 10.442], [2.844, 0.576, 9.628], [4.439, 0.126, 7.7], [1.808, 4.11, 11.618], [9.932, 1.533, 7.356], [9.446, 3.609, 11.293], [9.024, 0.697, 11.315], [4.366, 7.127, 12.038], [4.771, 2.489, 8.878], [4.306, 6.954, 15.409], [5.162, 4.17, 11.087], [3.667, 1.329, 8.502], [3.028, 6.661, 9.774], [2.744, 3.464, 5.428], [8.448, 7.494, 6.654], [8.485, 6.404, 13.974], [4.21, 9.636, 11.35], [3.612, 7.319, 6.385], [2.455, 5.532, 12.111], [7.721, 10.218, 5.916], [0.664, 5.128, 5.736], [2.115, 6.365, 8.433], [6.062, 6.389, 8.123], [9.966, 2.062, 11.563], [2.249, 4.91, 5.977], [8.604, 1.15, 8.21], [9.87, 1.815, 5.752], [2.69, 3.512, 10.392], [0.357, 8.8, 9.888], [8.852, 6.988, 10.334], [9.361, 3.34, 5.415], [0.924, 1.578, 5.287], [7.606, 2.42, 8.025], [9.434, 7.773, 7.932], [8.337, 8.736, 5.614], [10.057, 7.48, 9.349], [4.711, 6.505, 7.263], [4.147, 1.758, 11.492], [7.852, 10.403, 7.529], [9.972, 9.97, 11.934], [9.651, 4.77, 6.158], [9.295, 4.494, 7.731], [0.634, 6.317, 9.078], [6.132, 10.405, 5.571], [3.072, 6.178, 5.328], [8.773, 4.102, 12.676], [4.128, 8.732, 5.798], [7.008, 7.414, 7.348], [8.808, 6.131, 5.824], [6.715, 4.896, 8.113], [2.352, 7.602, 7.394], [1.784, 8.05, 11.833], [8.712, 0.802, 5.173], [4.325, 8.312, 14.48], [2.51, 1.845, 7.484], [8.945, 0.666, 9.7], [7.01, 5.928, 11.945], [0.323, 4.406, 11.058], [8.809, 1.665, 22.546], [9.293, 6.934, 18.41], [6.027, 1.466, 17.201], [9.956, 5.01, 18.996], [9.732, 1.591, 14.323], [8.779, 3.416, 20.592], [5.535, 10.475, 13.72], [4.63, 1.584, 18.84], [1.124, 8.651, 22.62], [4.846, 8.506, 18.987], [4.601, 5.554, 18.807], [0.587, 2.773, 16.148], [4.933, 5.153, 21.076], [8.812, 8.658, 22.556], [8.776, 10.404, 20.6], [2.64, -0.035, 16.714], [6.053, 3.407, 20.78], [3.563, 1.658, 22.558], [8.782, 6.915, 20.591], [10.172, 1.587, 19.018], [0.809, 6.91, 20.791], [2.373, 1.941, 16.099], [9.606, 0.348, 16.666], [9.013, 3.192, 17.184], [3.565, 8.648, 22.546], [7.523, 6.906, 22.172], [7.464, 1.638, 15.644], [10.189, 5.162, 21.078], [0.782, 6.811, 17.74], [2.235, 2.228, 18.129], [7.518, 3.411, 22.172], [3.53, 6.887, 20.598], [6.156, 7.152, 18.171], [8.887, 10.342, 18.527], [10.189, 8.656, 21.089], [3.524, 10.41, 20.602], [3.524, 3.398, 20.592], [3.563, 5.144, 22.552], [10.19, 1.659, 21.084], [1.122, 1.659, 22.615], [1.12, 5.159, 22.61], [7.52, 10.408, 22.18], [3.599, 10.097, 18.458], [3.26, 3.82, 16.23], [0.801, 3.409, 20.794], [2.274, 10.405, 22.19], [6.374, 8.654, 22.604], [0.802, 10.406, 20.806], [3.784, 3.613, 18.342], [4.118, 10.376, 15.134], [6.368, 5.158, 22.602], [7.791, 9.13, 14.487], [8.81, 5.166, 22.543], [0.401, 3.319, 18.21], [2.662, 6.758, 18.642], [4.593, 1.801, 15.63], [2.295, 8.691, 18.795], [2.272, 6.901, 22.183], [1.008, 7.452, 15.892], [10.04, 8.727, 19.042], [4.932, 1.658, 21.082], [7.543, 5.775, 18.36], [6.37, 1.664, 22.605], [5.15, 10.111, 16.914], [2.094, 4.752, 18.608], [4.941, 8.652, 21.08], [5.417, 8.837, 12.609], [6.048, 10.408, 20.796], [9.322, 7.476, 16.333], [2.273, 3.405, 22.181], [6.055, 6.903, 20.782], [2.427, 0.818, 14.368], [3.069, 7.178, 16.488], [7.038, 8.464, 11.581], [4.121, 5.623, 14.485], [7.676, 0.822, 12.084], [8.927, 7.943, 14.697], [0.924, 1.485, 13.178], [9.253, 1.845, 15.924], [10.489, 8.48, 14.324], [5.656, 6.831, 16.277], [7.665, 8.479, 18.22], [5.797, 3.492, 17.423], [2.329, 4.662, 14.483], [7.422, 1.16, 18.52], [1.012, 5.899, 14.95], [6.473, 4.541, 14.005], [5.24, 3.971, 15.503], [5.083, 5.311, 12.595], [7.422, 0.599, 13.935], [7.764, 3.817, 18.597]]}, "run_times": ["melt and quench of 2 cells with the learned potential PET-MAD, 64 runs (163 atoms): 3,228 to 6,364 s each on 4 vCPUs (AMD EPYC, Intel Xeon).", "r²SCAN relaxation, 128 runs (163 atoms): 107 to 753 s each on 16 vCPUs (AMD EPYC, Intel Xeon).", "HSE06 single point, 4 runs (163 atoms): 547 to 902 s each on 16 vCPUs (AMD EPYC, Intel Xeon)."]}